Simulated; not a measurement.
{"formula": "AuPO4", "space_group": "C2/c", "property": "refractive index and optical absorption", "method": {"name": "r²SCAN by independent particles, moved to HSE06's gap, without excitons, local fields, phonons or spin–orbit coupling", "program": "dft", "known_error": "In our tests on 54 crystals with direct gaps over 1.2 eV, it missed the refractive index measured below the gap by 3% on average, while Abbe numbers were about a quarter too high, and absorption near the edge was often only half the measured."}, "notes": ["Local fields, which are strong in a molecule or a molecular ion, would lower the index most along its bonds, and can halve the birefringence. If p, d or f levels of Au form a band edge, spin–orbit coupling mixes them, which can brighten a weak or forbidden transition, though not one that parity forbids, and can shrink the spread between polarisations.", "If this gap lies between the filled and the empty d levels of Au, excitations within that shell can absorb light far below it.", "The onsets share the error of HSE06's gap. In our one test on a compound with trivalent Cu, Ag or Au, the mixed-valent AgO, HSE06's gap was a few tenths of an eV narrower than the measured one, though it often overstates other metals' gaps between d levels.", "Coordinates of k are in the reciprocal axes of the conventional cell.", "The remaining notes are on the crystal's structure and ground state.", "In our tests on compounds of Rh, Ir, Pd, Pt or Au with oxygen or a halogen, the gap in r²SCAN was typically 30 to 50% narrower than HSE06's, which may itself be too wide."], "caution": "Some of these results are doubtful; see the notes after them.", "structure": {"cell": {"a": 7.725, "b": 5.753, "c": 7.726, "beta": 97.77}, "sites": [["Au", "4c", 0.25, 0.25, 0], ["P", "4e", 0, 0.0757, 0.25], ["O", "8f", 0.0204, 0.2264, 0.0882], ["O", "8f", 0.1694, 0.0686, 0.7859]], "relaxed_in": "r²SCAN", "starting_structure": "a calculated one from the Materials Project"}, "values": {"refractive_index_at_long_wavelengths": 1.93, "electronic_permittivity": 3.72, "refractive_index_at_589_nm": 2.0, "refractive_index_at_589_nm_by_polarisation": {"along b": 1.86, "at 45° from a": 1.99, "at 37° from c": 2.13}, "birefringence_at_long_wavelengths": 0.241, "birefringence_at_589_nm": 0.268, "abbe_number": 18, "onset_of_direct_absorption_at_1_per_μm_eV": 3.78, "onset_above_band_gap_eV": 0.22, "onset_of_direct_absorption_at_10_per_μm_eV": 4.19, "direct_absorption_at_589_nm_per_μm": 0, "efficiency_of_an_ideal_solar_cell_0.5_μm_thick_by_direct_absorption_percent": 0.5}, "ground_state": {"method": "r²SCAN", "program": "dft", "energy_above_hull_meV_per_atom": 0, "magnetic_order": "none"}, "notes_on_the_results": {"notes": ["Every transition is moved up by 1.33 eV, which makes the least direct gap 3.56 eV, as in HSE06. That is also its band gap.", "The transition across r²SCAN's least direct gap, at the zone-boundary point k = (1, 0, 0), is forbidden or nearly so: its Kane energy 2|p|²/m is under 0.01 eV. The first transition at that point whose mean Kane energy is 1 eV or more lies 1.52 eV higher.", "Some polarisation reaches 1 per μm at 3.72 eV, and at 3.87 eV all of them do, a spread of 0.15 eV.", "Up to 11 eV, the mean ε₂, smoothed, has peaks of 6.7 at 5.0 eV, 3.3 at 6.2 eV, 0.90 at 8.1 eV and 2.8 at 9.9 eV.", "Spin–orbit coupling, which is left out, widens the least direct gap by 0.08 eV, and may move the onsets by as much.", "In hindsight, the test on AgO probably shows no error of HSE06's."]}, "run_times": {"this_property": ["HSE06 single point with band energies (12 atoms, 63 k-points, bands at 3 k-points): 42 s on 16 vCPUs (AMD EPYC).", "r²SCAN single point with independent-particle optics, 2 runs (12 atoms, 100 k-points): 7 s (1 k-point for the optics, 18 empty bands) and 2.8 min (37 empty bands) on 4 vCPUs (AMD EPYC).", "Together these used 23 vCPU-minutes."]}}